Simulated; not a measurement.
{"series": "H on O in rutile GeO₂", "what_changes": "the dopant's concentration, and with it the shape of its ordered array", "about": "These values are gathered from the members' own records, and the series may have further members that aren't given here. A pair of members is compared in the methods that have both. The methods disagree on it if two put it in opposite orders, each by more than any stated margin, and it's otherwise too close to tell if one is within that margin. Signs are counted likewise. A percentage is null where the mean size is within the margin. Agreement between methods doesn't show that they're right.", "quantities": [{"quantity": "free electrons for each dopant, with holes negative", "methods_and_checks": ["Plane-wave PAW calculations in VASP 6.6.1 (our patched build) of ordered supercells with the undoped lattice, on r²SCAN's structures (with rVV10 in a layered host), with no spin–orbit coupling. Our own script unfolds their bands onto the host's."], "members": [{"member": "1.04% of the O sites (7.5×10²⁰ cm⁻³)", "note": "In r²SCAN, TASK and LAK its effect on the Fermi level is uncertain. In TASK and LAK it mixes so much with the band that its mass is rough.", "r²SCAN": 1.0, "TASK": 1.0, "LAK": 1.0}, {"member": "2.08% of the O sites (1.5×10²¹ cm⁻³)", "note": "In TASK its free carriers couldn't be counted reliably. In HSE06, r²SCAN and LAK its effect on the Fermi level is uncertain. In HSE06, r²SCAN and LAK it mixes so much with the band that its mass is rough.", "HSE06": 1.0, "r²SCAN": 1.0, "LAK": 1.0}, {"member": "3.12% of the O sites (2.2×10²¹ cm⁻³)", "note": "In r²SCAN, TASK and LAK its carriers are neither clearly free nor clearly bound. In HSE06 its free carriers couldn't be counted reliably."}], "agreement": {"margin": 0.15, "all methods": {"on_each_member's_sign": {"agree": 2, "disagree": 0}, "on_each_pair's_order": {"agree": 0, "disagree": 0, "too_close_to_tell": 1}}, "LAK against r²SCAN": {"on_each_member's_sign": {"agree": 2, "disagree": 0}, "on_each_pair's_order": {"agree": 0, "disagree": 0, "too_close_to_tell": 1}, "mean_difference": 0.0, "mean_absolute_difference_as_percent_of_the_mean_size": 0.0, "mean_absolute_difference_in_changes_between_members_as_percent_of_their_mean_size": null}}}, {"quantity": "the change in the gap between the host's band edges, at the undoped lattice, in eV", "methods_and_checks": ["Plane-wave PAW calculations in VASP 6.6.1 (our patched build) of ordered supercells with the undoped lattice, on r²SCAN's structures (with rVV10 in a layered host), with no spin–orbit coupling. Our own script unfolds their bands onto the host's. None of these functionals has the carriers' dynamical screening, which narrows a real doped crystal's gap, and only the hybrid has part of their exchange. The gap's narrowing by carriers missed our check: for Si in β-Ga₂O₃ and Zn in GaAs, HSE06 gave only about 12% of that inferred from measurements, and the meta-GGAs about 5%. For 11 isovalent dopants in tetrahedral hosts and In₂O₃, HSE06's change of gap, with the lattice free, always had the measured sign, and a median error of 0.02 eV, or 18% (15 to 34% in the meta-GGAs). It missed our check on the differences between one host's dopants. The array's shape matters. For 147 dopants in two shapes of cell, scaled to one concentration, r²SCAN's change of gap differed by a median of 0.012 eV (28% of it), and for one in ten by over 0.04 eV, or more than its own size. The edges are the host's own, at Γ and at Γ, and each is the mean of any states that the dopant splits, at one k-point of the cell. Its own states, a split-off one or another valley may lie further into the gap."], "members": [{"member": "1.04% of the O sites (7.5×10²⁰ cm⁻³)", "note": "In r²SCAN, TASK and LAK its effect on the Fermi level is uncertain. In TASK and LAK it mixes so much with the band that its mass is rough.", "r²SCAN": 0.13, "TASK": 0.112, "LAK": 0.122}, {"member": "2.08% of the O sites (1.5×10²¹ cm⁻³)", "note": "In TASK its free carriers couldn't be counted reliably. In HSE06, r²SCAN and LAK its effect on the Fermi level is uncertain. In HSE06, r²SCAN and LAK it mixes so much with the band that its mass is rough.", "HSE06": 0.184, "r²SCAN": 0.288, "TASK": 0.253, "LAK": 0.272}, {"member": "3.12% of the O sites (2.2×10²¹ cm⁻³)", "note": "In r²SCAN, TASK and LAK its carriers are neither clearly free nor clearly bound. In HSE06 its free carriers couldn't be counted reliably.", "HSE06": 0.331, "r²SCAN": 0.445, "TASK": 0.405, "LAK": 0.425}], "agreement": {"margin": 0.01, "all methods": {"on_each_member's_sign": {"agree": 3, "disagree": 0}, "on_each_pair's_order": {"agree": 3, "disagree": 0}}, "TASK against r²SCAN": {"on_each_member's_sign": {"agree": 3, "disagree": 0}, "on_each_pair's_order": {"agree": 3, "disagree": 0}, "mean_difference": -0.031, "mean_absolute_difference_as_percent_of_the_mean_size": 10.8, "mean_absolute_difference_in_changes_between_members_as_percent_of_their_mean_size": 7.0}, "LAK against r²SCAN": {"on_each_member's_sign": {"agree": 3, "disagree": 0}, "on_each_pair's_order": {"agree": 3, "disagree": 0}, "mean_difference": -0.0147, "mean_absolute_difference_as_percent_of_the_mean_size": 5.1, "mean_absolute_difference_in_changes_between_members_as_percent_of_their_mean_size": 3.8}, "HSE06 against r²SCAN": {"on_each_member's_sign": {"agree": 2, "disagree": 0}, "on_each_pair's_order": {"agree": 1, "disagree": 0}, "mean_difference": -0.109, "mean_absolute_difference_as_percent_of_the_mean_size": 29.7, "mean_absolute_difference_in_changes_between_members_as_percent_of_their_mean_size": 6.4}}}, {"quantity": "the change in the gap once the lattice is free, in eV", "methods_and_checks": ["Plane-wave PAW calculations in VASP 6.6.1 (our patched build) of ordered supercells with the undoped lattice, on r²SCAN's structures (with rVV10 in a layered host), with no spin–orbit coupling. Our own script unfolds their bands onto the host's. None of these functionals has the carriers' dynamical screening, which narrows a real doped crystal's gap, and only the hybrid has part of their exchange. The gap's narrowing by carriers missed our check: for Si in β-Ga₂O₃ and Zn in GaAs, HSE06 gave only about 12% of that inferred from measurements, and the meta-GGAs about 5%. For 11 isovalent dopants in tetrahedral hosts and In₂O₃, HSE06's change of gap, with the lattice free, always had the measured sign, and a median error of 0.02 eV, or 18% (15 to 34% in the meta-GGAs). It missed our check on the differences between one host's dopants. The array's shape matters. For 147 dopants in two shapes of cell, scaled to one concentration, r²SCAN's change of gap differed by a median of 0.012 eV (28% of it), and for one in ten by over 0.04 eV, or more than its own size. The edges are the host's own, at Γ and at Γ, and each is the mean of any states that the dopant splits, at one k-point of the cell. Its own states, a split-off one or another valley may lie further into the gap. To that is added the undoped host's change of gap, in r²SCAN, under the strain that would free the doped cell."], "members": [{"member": "1.04% of the O sites (7.5×10²⁰ cm⁻³)", "note": "In r²SCAN, TASK and LAK its effect on the Fermi level is uncertain. In TASK and LAK it mixes so much with the band that its mass is rough.", "r²SCAN": 0.051, "TASK": 0.033, "LAK": 0.043}, {"member": "2.08% of the O sites (1.5×10²¹ cm⁻³)", "note": "In TASK its free carriers couldn't be counted reliably. In HSE06, r²SCAN and LAK its effect on the Fermi level is uncertain. In HSE06, r²SCAN and LAK it mixes so much with the band that its mass is rough.", "HSE06": 0.047, "r²SCAN": 0.15, "TASK": 0.116, "LAK": 0.135}, {"member": "3.12% of the O sites (2.2×10²¹ cm⁻³)", "note": "In r²SCAN, TASK and LAK its carriers are neither clearly free nor clearly bound. In HSE06 its free carriers couldn't be counted reliably.", "HSE06": 0.143, "r²SCAN": 0.257, "TASK": 0.218, "LAK": 0.237}], "agreement": {"margin": 0.01, "all methods": {"on_each_member's_sign": {"agree": 3, "disagree": 0}, "on_each_pair's_order": {"agree": 3, "disagree": 0}}, "TASK against r²SCAN": {"on_each_member's_sign": {"agree": 3, "disagree": 0}, "on_each_pair's_order": {"agree": 3, "disagree": 0}, "mean_difference": -0.0303, "mean_absolute_difference_as_percent_of_the_mean_size": 19.9, "mean_absolute_difference_in_changes_between_members_as_percent_of_their_mean_size": 10.2}, "LAK against r²SCAN": {"on_each_member's_sign": {"agree": 3, "disagree": 0}, "on_each_pair's_order": {"agree": 3, "disagree": 0}, "mean_difference": -0.0143, "mean_absolute_difference_as_percent_of_the_mean_size": 9.4, "mean_absolute_difference_in_changes_between_members_as_percent_of_their_mean_size": 5.8}, "HSE06 against r²SCAN": {"on_each_member's_sign": {"agree": 2, "disagree": 0}, "on_each_pair's_order": {"agree": 1, "disagree": 0}, "mean_difference": -0.109, "mean_absolute_difference_as_percent_of_the_mean_size": 53.3, "mean_absolute_difference_in_changes_between_members_as_percent_of_their_mean_size": 10.3}}}, {"quantity": "the Fermi level's depth into the conduction band, in eV", "methods_and_checks": ["Plane-wave PAW calculations in VASP 6.6.1 (our patched build) of ordered supercells with the undoped lattice, on r²SCAN's structures (with rVV10 in a layered host), with no spin–orbit coupling. Our own script unfolds their bands onto the host's. The rise of the absorption edge, or of the Fermi level over the valence edge, missed our check: for 10 donors in oxides and GaN, HSE06's was always above the measured one, by a median of 0.24 eV, or 82%, and the meta-GGAs' by 0.23 to 0.29 eV. It had the right order in 39 of the 41 pairs of one lab's samples that differ by over 0.05 eV. Between two shapes of cell, for 120 donors and acceptors in r²SCAN, the dopant's effect on the Fermi level differed by a median of 0.006 eV (2% of its depth), and for one in ten by over 0.04 eV (9%). Its effect on the mass differed by under 4% of the mass for nine in ten."], "members": [{"member": "1.04% of the O sites (7.5×10²⁰ cm⁻³)", "note": "In r²SCAN, TASK and LAK its effect on the Fermi level is uncertain. In TASK and LAK it mixes so much with the band that its mass is rough.", "r²SCAN": 0.699, "TASK": 0.595, "LAK": 0.664}, {"member": "2.08% of the O sites (1.5×10²¹ cm⁻³)", "note": "In TASK its free carriers couldn't be counted reliably. In HSE06, r²SCAN and LAK its effect on the Fermi level is uncertain. In HSE06, r²SCAN and LAK it mixes so much with the band that its mass is rough.", "HSE06": 0.898, "r²SCAN": 0.848, "LAK": 0.814}], "agreement": {"margin": 0.03, "all methods": {"on_each_member's_sign": {"agree": 2, "disagree": 0}, "on_each_pair's_order": {"agree": 1, "disagree": 0}}, "LAK against r²SCAN": {"on_each_member's_sign": {"agree": 2, "disagree": 0}, "on_each_pair's_order": {"agree": 1, "disagree": 0}, "mean_difference": -0.0345, "mean_absolute_difference_as_percent_of_the_mean_size": 4.5, "mean_absolute_difference_in_changes_between_members_as_percent_of_their_mean_size": 0.7}}}, {"quantity": "the electrons' optical mass, in free electron masses", "methods_and_checks": ["Plane-wave PAW calculations in VASP 6.6.1 (our patched build) of ordered supercells with the undoped lattice, on r²SCAN's structures (with rVV10 in a layered host), with no spin–orbit coupling. Our own script unfolds their bands onto the host's. The masses missed our check against measured plasma energies: for 10 pairs of host and dopant, HSE06's median error was 32%, and the meta-GGAs' 19 to 34%. In HSE06, Mo in In₂O₃ got no mass, and counts as a miss. P in Ge was within 1%, Sn in In₂O₃ about 10% too light, C in GaAs 45% too heavy, and Nb in SrTiO₃ 65% too light. Two labs' masses for Al in ZnO themselves differ by a factor of 1.8. Between two shapes of cell, for 120 donors and acceptors in r²SCAN, the dopant's effect on the Fermi level differed by a median of 0.006 eV (2% of its depth), and for one in ten by over 0.04 eV (9%). Its effect on the mass differed by under 4% of the mass for nine in ten."], "members": [{"member": "1.04% of the O sites (7.5×10²⁰ cm⁻³)", "note": "In r²SCAN, TASK and LAK its effect on the Fermi level is uncertain. In TASK and LAK it mixes so much with the band that its mass is rough.", "r²SCAN": 0.582, "TASK": 0.711, "LAK": 0.62}, {"member": "2.08% of the O sites (1.5×10²¹ cm⁻³)", "note": "In TASK its free carriers couldn't be counted reliably. In HSE06, r²SCAN and LAK its effect on the Fermi level is uncertain. In HSE06, r²SCAN and LAK it mixes so much with the band that its mass is rough.", "HSE06": 0.729, "r²SCAN": 0.779, "LAK": 0.827}], "agreement": {"margin": 0.06, "all methods": {"on_each_member's_sign": {"agree": 2, "disagree": 0}, "on_each_pair's_order": {"agree": 1, "disagree": 0}}, "LAK against r²SCAN": {"on_each_member's_sign": {"agree": 2, "disagree": 0}, "on_each_pair's_order": {"agree": 1, "disagree": 0}, "mean_difference": 0.043, "mean_absolute_difference_as_percent_of_the_mean_size": 6.3, "mean_absolute_difference_in_changes_between_members_as_percent_of_their_mean_size": 5.1}}}, {"quantity": "the electrons' optical mass over that of the undoped host's rigid bands with as many, less one, in %", "methods_and_checks": ["Plane-wave PAW calculations in VASP 6.6.1 (our patched build) of ordered supercells with the undoped lattice, on r²SCAN's structures (with rVV10 in a layered host), with no spin–orbit coupling. Our own script unfolds their bands onto the host's. Between two shapes of cell, for 120 donors and acceptors in r²SCAN, the dopant's effect on the Fermi level differed by a median of 0.006 eV (2% of its depth), and for one in ten by over 0.04 eV (9%). Its effect on the mass differed by under 4% of the mass for nine in ten."], "members": [{"member": "1.04% of the O sites (7.5×10²⁰ cm⁻³)", "note": "In r²SCAN, TASK and LAK its effect on the Fermi level is uncertain. In TASK and LAK it mixes so much with the band that its mass is rough.", "r²SCAN": 41.0, "TASK": 67.0, "LAK": 50.0}, {"member": "2.08% of the O sites (1.5×10²¹ cm⁻³)", "note": "In TASK its free carriers couldn't be counted reliably. In HSE06, r²SCAN and LAK its effect on the Fermi level is uncertain. In HSE06, r²SCAN and LAK it mixes so much with the band that its mass is rough.", "HSE06": 55.0, "r²SCAN": 59.0, "LAK": 69.0}], "agreement": {"margin": 8.0, "all methods": {"on_each_member's_sign": {"agree": 2, "disagree": 0}, "on_each_pair's_order": {"agree": 1, "disagree": 0}}, "LAK against r²SCAN": {"on_each_member's_sign": {"agree": 2, "disagree": 0}, "on_each_pair's_order": {"agree": 1, "disagree": 0}, "mean_difference": 9.5, "mean_absolute_difference_as_percent_of_the_mean_size": 19.0, "mean_absolute_difference_in_changes_between_members_as_percent_of_their_mean_size": 5.6}}}, {"quantity": "the rise of the vertical absorption edge with electrons, at the undoped lattice, in eV", "methods_and_checks": ["Plane-wave PAW calculations in VASP 6.6.1 (our patched build) of ordered supercells with the undoped lattice, on r²SCAN's structures (with rVV10 in a layered host), with no spin–orbit coupling. Our own script unfolds their bands onto the host's. None of these functionals has the carriers' dynamical screening, which narrows a real doped crystal's gap, and only the hybrid has part of their exchange. The rise of the absorption edge, or of the Fermi level over the valence edge, missed our check: for 10 donors in oxides and GaN, HSE06's was always above the measured one, by a median of 0.24 eV, or 82%, and the meta-GGAs' by 0.23 to 0.29 eV. It had the right order in 39 of the 41 pairs of one lab's samples that differ by over 0.05 eV."], "members": [{"member": "1.04% of the O sites (7.5×10²⁰ cm⁻³)", "note": "In r²SCAN, TASK and LAK its effect on the Fermi level is uncertain. In TASK and LAK it mixes so much with the band that its mass is rough.", "r²SCAN": 0.975, "TASK": 0.858, "LAK": 0.934}, {"member": "2.08% of the O sites (1.5×10²¹ cm⁻³)", "note": "In TASK its free carriers couldn't be counted reliably. In HSE06, r²SCAN and LAK its effect on the Fermi level is uncertain. In HSE06, r²SCAN and LAK it mixes so much with the band that its mass is rough.", "HSE06": 1.32, "r²SCAN": 1.369, "LAK": 1.323}], "agreement": {"margin": 0.03, "all methods": {"on_each_member's_sign": {"agree": 2, "disagree": 0}, "on_each_pair's_order": {"agree": 1, "disagree": 0}}, "LAK against r²SCAN": {"on_each_member's_sign": {"agree": 2, "disagree": 0}, "on_each_pair's_order": {"agree": 1, "disagree": 0}, "mean_difference": -0.0435, "mean_absolute_difference_as_percent_of_the_mean_size": 3.7, "mean_absolute_difference_in_changes_between_members_as_percent_of_their_mean_size": 1.3}}}, {"quantity": "the lattice's mean linear strain over the dopants' density, in Å³", "methods_and_checks": ["r²SCAN in VASP 6.6.1 (our patched build): the stress of an ordered supercell, relaxed at the undoped lattice, over the host's stiffness. Against measured lattices, for 17 dopants in Si, Ge, diamond, GaAs, GaSb and two oxides, the median error in the strain over the dopants' density was 0.25 Å³, or 9%, with every sign right, which passed our check. In those oxides, Nb's in SrTiO₃ was 1% too large, and Sn's in In₂O₃ 37% too small. It has no layered host."], "members": [{"member": "1.04% of the O sites (7.5×10²⁰ cm⁻³)", "note": "In r²SCAN, TASK and LAK its effect on the Fermi level is uncertain. In TASK and LAK it mixes so much with the band that its mass is rough.", "r²SCAN": 2.66}, {"member": "2.08% of the O sites (1.5×10²¹ cm⁻³)", "note": "In TASK its free carriers couldn't be counted reliably. In HSE06, r²SCAN and LAK its effect on the Fermi level is uncertain. In HSE06, r²SCAN and LAK it mixes so much with the band that its mass is rough.", "r²SCAN": 2.4}, {"member": "3.12% of the O sites (2.2×10²¹ cm⁻³)", "note": "In r²SCAN, TASK and LAK its carriers are neither clearly free nor clearly bound. In HSE06 its free carriers couldn't be counted reliably.", "r²SCAN": 2.16}]}]}